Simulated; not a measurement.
{"formula": "HfZr2Ru5B2", "space_group": "P4/mbm", "property": "optical response and colour of a metal", "method": {"name": "r²SCAN", "program": "dft", "known_error": "In our tests on 21 metals, its reflectance near 633 nm missed the measured one by 4 percentage points in the median, but by 19 to 28 in copper, TiN and AuAl₂, and in an earlier test by 38 in VN."}, "notes": ["The spectrum is that of independent particles, without local fields or spin–orbit coupling. The free electrons' damping isn't calculated, but taken as 0.1 eV. The transitions between bands are smeared by 0.1 eV, and their lifetimes, which would smooth peaks and dips, are left out.", "A reflectance is a flat surface's at normal incidence, and the colour is that of its mirror reflection in daylight. They and ε are means over polarisations. The film is free-standing and has that mean ε, and the sunlight is AM1.5G. The sphere is far smaller than the wavelength, and a value for a range is a mean over photon energy.", "The lowest plasmon is taken as the first energy at which ε₁ rises through zero with an ε₂ under 2, or under 5 if that zero is sharp. The strongest peak of energy loss can lie far higher. Over 8 eV ε₁ often grazes zero, so the plasmon can be many eV wide, and another zero could have counted. Its energy hasn't been tested against measurement."], "structure": {"cell": {"a": 9.483, "c": 3.122}, "sites": [["Hf", "2a", 0, 0, 0], ["Zr", "4g", 0.175, 0.675, 0], ["Ru", "2c", 0, 0.5, 0.5], ["Ru", "8j", 0.0727, 0.2206, 0.5], ["B", "4g", 0.3781, 0.8781, 0]], "relaxed_in": "r²SCAN", "starting_structure": "a calculated one from the Alexandria database"}, "values": {"unscreened_plasma_energy_of_free_electrons_eV": 3.4, "least_unscreened_plasma_energy_over_polarisations_eV": 3.34, "polarisation_of_plasmon_and_onset": "none, as they are those of the mean ε", "lowest_plasmon_eV": 22.26, "interband_onset_eV": null, "reflectance_percent": {"450 nm": 56, "550 nm": 52, "633 nm": 48, "650 nm": 47}, "permittivity_at_633_nm": {"ε1": 16, "ε2": 19}, "interband_ε2": {"0.5 eV": 38, "0.75 eV": 39, "1 eV": 23, "1.25 eV": 19, "1.5 eV": 16, "2 eV": 19, "3 eV": 25, "5 eV": 14}, "colour_CIELAB": {"L*": 77, "a*": -1, "b*": -4, "C*": 4}, "sunlight_absorbed_by_an_opaque_piece_percent": 47, "daylight_through_a_10_nm_film_percent": 18, "width_of_hyperbolic_range_eV": 0.0, "absorption_of_a_small_sphere_in_water_um2_per_um3": {"400 to 700 nm": 7.4, "700 to 1350 nm": 5.2}, "mean_interband_ε2_from_800_to_2500_nm": 26}, "ground_state": {"method": "r²SCAN", "program": "dft", "energy_above_hull_meV_per_atom": 0, "magnetic_order": "none"}, "notes_on_the_results": {"notes": ["The free electrons' plasma energy is 3.40 eV (3.3 across c and 3.5 along c). The mean ε₁ first rises through zero at 0.95 eV, but with an ε₂ of 25 that is too damped to count as a plasmon. The lowest zero that is sharp, or has little loss, is the plasmon at 22.26 eV.", "Up to 8 eV, the mean ε₂ of the transitions between bands has a local peak of 28 at 2.7 eV. It is already over 1 at 0.3 eV, the lowest energy that is looked at, so no onset is given. A clear window, in which it stays under 1 just above the plasmon, is looked for only where the plasmon lies under 5 eV.", "At 633 nm, by axis, ε is 16 + 13i across c and 15 + 32i along c. Depending on the polarisation, it reflects 43% across c and 57% along c, a contrast of 14 points.", "Between 0.5 and 5 eV, a small sphere of it in water absorbs with its most prominent peak at 1.42 eV, where its cross-section for each volume is 7.9 μm² per μm³ and ε is 1.1 + 13i for the polarisation that absorbs most. By 5 eV that cross-section has risen further, to 37. The sphere's plasmon needs ε₁ near −3.5 and a small ε₂.", "From 4.09 eV to 5.03 eV, ε₁ is negative for one polarisation and positive for another, and that is the widest of several such stretches. But to count as hyperbolic it has to be larger in size than ε₂ in both, and no such range is 0.05 eV wide. Within that stretch it comes nearest at 4.40 eV, where ε is −2.2 + 16i across c and 1.7 + 12i along c."]}, "run_times": {"this_property": ["r²SCAN single point with independent-particle optics (20 atoms, 224 k-points, 112-point k-mesh for the optics, 305 bands, k·p interpolation between the k-points): 5.7 min on 4 vCPUs (Intel Xeon)."]}}